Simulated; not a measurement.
{"formula": "Na14Mg2Te9", "space_group": "P-3", "property": "point defect", "of": {"defect": "Mg on Na's site", "site": ["Na", "2c", 0, 0, 0.251]}, "method": {"name": "DD-RSH-CAM supercell at one k-point, with the atoms held where r²SCAN+rVV10 left them after a search in PBEsol, and corrected for its size", "program": "VASP 6.6.1, with our DFT code for the band gap and the permittivities, and pydefect 0.10.1 for the correction"}, "notes": ["Charges from +1 to −1 were calculated, in a supercell of 75 atoms whose images lie 15.1 Å apart. There, at one mean-value k-point, away from Γ, VASP relaxed 13 defect structures with PBEsol, and then, with r²SCAN+rVV10, the best at each charge that the defect held. A relaxation stops, often at its first step in the second functional, once it is predicted to gain under 4 meV more in the first or 8 meV in the second, and that gain is counted. One that runs out of steps may have up to 50 meV left. The size correction (after Kumagai and Oba) uses a static permittivity of 6.5 to 6.7 by axis. Of three sites it is on the one that is lowest at a charge of +1, by 0.03 and 0.12 eV in PBEsol. Its other charges were started only there, and on another site its levels may differ.", "Only the nearest neighbours are listed, so longer bonds may be left out.", "The remaining notes are on the crystal's structure and ground state.", "The gap in r²SCAN+rVV10 is typically 20 to 30% too narrow, by our tests.", "With spin–orbit coupling a gap in r²SCAN+rVV10 is usually too narrow, so it needn't be nearer the real one than the gap without."], "caution": "The crystal's structure or ground state is in some doubt; see the notes after the results.", "structure": {"cell": {"a": 8.786, "c": 12.303}, "sites": [["Na", "2c", 0, 0, 0.251], ["Na", "6g", 0.0241, 0.3498, 0.0891], ["Na", "6g", 0.0538, 0.682, 0.4078], ["Mg", "2d", "1/3", "2/3", 0.7422], ["Te", "1a", 0, 0, 0], ["Te", "2d", "1/3", "2/3", 0.9715], ["Te", "6g", 0.0465, 0.6938, 0.6629]], "relaxed_in": "r²SCAN+rVV10", "starting_structure": "a calculated one from the Alexandria database"}, "values": {"host_band_gap_eV": 4.02, "stable_charges": [1, 0], "further_charges_may_be_stable": true, "transition_levels": [{"charges": "+1/0", "above_valence_band_eV": 3.92, "below_conduction_band_eV": 0.11}]}, "ground_state": {"method": "r²SCAN+rVV10", "program": "our DFT code", "energy_above_hull_meV_per_atom": 7, "magnetic_order": "none"}, "notes_on_the_results": {"notes": ["VASP then ran DD-RSH-CAM on three of the defect's structures and on the perfect cell, with the atoms held. Those are the states that were stable in r²SCAN or might become so, and the hybrid hasn't tested any other charge. The valence-band top is the perfect cell's highest level, moved by r²SCAN's step from its k-point to the true top, and the gap of 4.0 eV is DD-RSH-CAM's by our DFT code. These values leave out spin–orbit coupling, which narrows the ground state's gap by 0.23 eV. DD-RSH-CAM's share of exact exchange falls from 100% at short range to 26% at long range, which is the inverse of the crystal's electronic permittivity, and is half way between at 0.5 Å.", "As the Fermi level rises through the gap, the defect's charge goes from +1 to 0. (+1/0) lies 3.92 eV above the valence-band top and 0.11 eV below the conduction-band bottom. No negative state was found to be stable in the gap (but no starting structure put a second electron into the first one's distortion).", "Counting from the valence-band top, the study from r²SCAN+rVV10's energies, in HSE06's gap of 3.0 eV, has (+1/0) at 2.94 eV. That puts (+1/0) 0.09 eV below HSE06's conduction-band bottom. That study's energy at a charge of 0 isn't plain r²SCAN's, whose self-interaction tends to spread a carrier. The trapped electron's energy is taken from its orbital, as calculated in the same structure without that carrier. Not all of that study's levels are settled.", "At a charge of +1, it has 4 Te at 2.85 to 2.90 Å and 6 Na at 3.65 to 3.71 Å, where Na had 4 Te at 3.10 Å and 6 Na at 3.58 to 3.62 Å. At a charge of 0, with one unpaired electron and 32% of the atoms' spin on one Mg, it has 4 Te at 3.02 to 3.10 Å and 6 Na at 3.53 to 3.67 Å, where Na had 4 Te at 3.10 Å and 6 Na at 3.58 to 3.62 Å.", "At a charge of −1 the extra electrons spread widely from each of the search's usual starting structures that settled in PBEsol, whose conduction band lies too low. So four distorted starting structures were relaxed again at a k-point where that band lies 0.46 eV higher. The lowest structure that kept those electrons localised was relaxed in r²SCAN+rVV10 at the usual k-point, and kept them there too.", "The remaining notes are on the crystal's structure and ground state.", "The ground state's band edges weren't searched for again with spin–orbit coupling, so its gap with that may be too wide."], "on_the_method": {"known_error": "This sort of defect wasn't checked systematically, but donors' levels deeper than 0.1 eV were 0.4 eV from measured ones on average, and anion vacancies' 0.2 eV."}}, "run_times": {"this_property": ["Our DFT code, r²SCAN DFPT permittivity and Born charges with their ground state (25 atoms, 18 k-points, further k-points of its own for the field's response): 67 s on 16 vCPUs (Intel Xeon).", "Our DFT code, RPA@r²SCAN dielectric matrix at one q-point with its ground state (25 atoms, 1 k-point, 3,431 empty bands, 100 eV screening cutoff): 4.2 min on 16 vCPUs (Intel Xeon).", "Our DFT code, DD-RSH-CAM single point (25 atoms, 18 k-points): 3.7 min on 32 vCPUs (Intel Xeon).", "Our DFT code, DD-RSH-CAM's screened stand-in single point with band energies (25 atoms, 18 k-points, bands at 2 k-points): 4.2 min on 32 vCPUs (Intel Xeon).", "Our DFT code, r²SCAN single point (25 atoms, 18 k-points): 22 s on 4 vCPUs (Intel Xeon).", "Our DFT code, r²SCAN single point (25 atoms, 48 k-points): 14 s on 16 vCPUs (Intel Xeon).", "Our DFT code, r²SCAN single point with band energies, 3 runs (25 atoms): from 15 s (24 k-points, bands at 4 k-points) to 28 s (18 k-points, bands at 37 k-points) on 16 vCPUs (Intel Xeon), summing to 67 s.", "Our DFT code, HSE06 single point with band energies (25 atoms, 18 k-points, bands at 2 k-points): 3.5 min on 32 vCPUs (Intel Xeon).", "Our DFT code, r²SCAN DFPT Γ-point phonons, permittivity and Born charges with their ground state (25 atoms, 18 k-points, further k-points of its own for the field's response): 3.1 min on 16 vCPUs (Intel Xeon).", "pydefect, finite-size charge corrections, 18 runs: 1 to 4 s each on 4 vCPUs, summing to 43 s.", "Its runs, timed or not, include those on the perfect crystal, and the semilocal search for the defect's structures."]}}